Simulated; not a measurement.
{"formula": "LaPd2As2", "space_group": "I4/mmm", "property": "sound speeds, the Debye temperature, and rough estimates of the thermal conductivity", "method": {"name": "Christoffel's equation for sound, starting from the crystal as relaxed in r²SCAN+rVV10", "program": "dft", "run_in": "r²SCAN+rVV10", "by_quantity": ["Debye temperature, longitudinal speed of sound, transverse speed of sound: r²SCAN+rVV10, from the elastic constants"], "in_general": "The elastic constants, from strained cells in the ground state's own method, give the speeds and the Debye temperature. Cahill's model gives the conductivity of a glass, and Slack's formula a rough one for the crystal, with no scattering calculated and the anharmonicity guessed from Poisson's ratio. In our test on 51 measured crystals, with r²SCAN's elastic constants, Slack's was typically off by a factor of 2.6, either way. The ground state's own program gives the stresses. Our own scripts fit the elastic constants to them, and apply the published formulas."}, "values": {"longitudinal_sound_speed_of_a_polycrystal_in_km/s": 4.51, "shear_sound_speed_of_a_polycrystal_in_km/s": 2.25, "Debye_mean_of_the_sound_speeds_in_km/s": 2.51, "highest_sound_speed_in_any_direction_in_km/s": 4.72, "lowest_sound_speed_in_any_direction_in_km/s": 1.86, "acoustic_impedance_of_a_polycrystal_in_MRayl": 38.9, "Debye_temperature_from_the_elastic_constants_in_K": 278, "least_lattice_thermal_conductivity_at_300_K_by_Cahill's_model_in_W/(m_K)": 0.65, "lattice_thermal_conductivity_at_300_K_by_Slack's_formula_in_W/(m_K)": null}, "structure": {"cell": {"a": 4.313, "c": 10.39}, "sites": [["La", "2a", 0, 0, 0], ["Pd", "4d", 0, 0.5, 0.25], ["As", "4e", 0, 0, 0.3796]], "relaxed_in": "r²SCAN+rVV10", "starting_structure": "a calculated one from the Materials Project"}, "notes_on_the_results": {"notes": ["Sound, from the elastic constants by the DFT code's r²SCAN+rVV10: in a polycrystal 4.51 km/s lengthwise and 2.25 in shear, from a bulk modulus of 118 GPa, a shear modulus of 43.5 GPa and a density of 8.62 g/cm³. Its acoustic impedance is 38.9 MRayl.", "The three waves' speeds in km/s are 4.55, 2.53 and 1.94 along a; 4.36, 2.53 and 2.53 along c. Over all directions they range from 1.86 to 4.72.", "Debye temperature: 278 K, from a mean speed of 2.51 km/s, which is over the single crystal's directions and weights the slowest waves most.", "Cahill's model gives 0.65 W/(m K) at 300 K for the conductivity that its lattice would have as a glass, which is roughly the least that it could have.", "In r²SCAN+rVV10 it is a metal, whose electrons carry and scatter heat, so Slack's estimate is left out."]}, "run_times": {"this_calculation": ["r²SCAN+rVV10 relaxation in a fixed cell for the elastic constants, 4 runs (5 atoms, 16×16×16 k-mesh): from 42 s (3 steps) to 1.8 min (6 steps) on 16 vCPUs (AMD EPYC), summing to 4.6 min."]}}